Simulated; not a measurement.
{"formula": "Pt2AuZn4", "space_group": "Cmmm", "property": "Mössbauer parameters", "of": {"nucleus": "197Au"}, "method": {"name": "r²SCAN", "program": "dft", "known_error": "Those of linear gold(I) were 11 to 38% too small, and those of square-planar gold(III) up to 1.9 mm/s off, most of all where the measured one is near zero."}, "notes": ["Spin–orbit coupling is left out, which can move the gradients at and beside Pt and Au. In our tests it moved some heavy elements' by next to nothing, and Bi's in Bi₂Se₃ by over half.", "The line was fitted to shifts from −1.47 to +2.45 mm/s, so one outside that range may be further off."], "structure": {"cell": {"a": 5.696, "b": 8.853, "c": 4.392}, "sites": [["Pt", "4i", 0, 0.2594, 0], ["Au", "2c", 0.5, 0, 0.5], ["Zn", "4f", 0.25, 0.25, 0.5], ["Zn", "4g", 0.223, 0, 0]], "relaxed_in": "r²SCAN", "starting_structure": "a calculated one from the Alexandria database"}, "values": {"sites": {"Au": {"isomer_shift_mm_per_s": null, "quadrupole_splitting_mm_per_s": 3.25, "Vzz_1e21_V_per_m2": 30.6, "asymmetry": 0.09, "Vzz_axis": "along a"}}}, "ground_state": {"method": "r²SCAN", "program": "dft", "energy_above_hull_meV_per_atom": 13, "magnetic_order": "none"}, "notes_on_the_results": {"notes": ["The parameters are for atoms at rest. Velocities are for the γ ray of 77.3 keV. The splitting has the sign of eQVzz, for the ground level's tabulated quadrupole moment Q of +547 mb (Stone, IAEA, INDC(NDS)-0833, 2021).", "At Au the isomer shift comes out as +2.99 mm/s.", "By Löwdin's projections in the DFT code, Au's d orbitals hold 9.80 electrons, and dxy + dx²−y² − (dxz + dyz)/2 − dz² is −0.02, with z along the axis of Vzz. These counts move charge from anions to cations, so they compare only between sites with like neighbours, and to about 0.03 electron. A positive imbalance makes Vzz more positive, but uneven p orbitals, which aren't counted, often outweigh it.", "The isomer shift is against a source in Pt, from the density at the nucleus by a straight line that is fitted to the measured shifts of 12 sites. It misses those by nearly a fifth of their range, so the shift isn't given as a value."]}, "run_times": {"this_property": ["r²SCAN single point with electric field gradients (7 atoms, 3,840 k-points): 1.9 min on 4 vCPUs (Intel Xeon).", "r²SCAN single point with electric field gradients on a coarser k-mesh as a check (7 atoms, 1,728 k-points): 40 s on 4 vCPUs (Intel Xeon).", "r²SCAN single point (7 atoms, 768 k-points): 25 s on 4 vCPUs (AMD EPYC).", "Together these used 12 vCPU-minutes."]}}